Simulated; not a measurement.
{"formula": "BaSc2F8", "space_group": "C2/m", "property": "electronic permittivity and Born charges", "method": {"name": "HSE06 perturbation theory, with the ions held, on the structure from r²SCAN", "program": "dft", "known_error": "In our tests of HSE06 on 19 crystals without moments, the electronic permittivity was typically 2% from the measured one, and at worst 35% too low."}, "notes": ["The indices and the reflectance, at normal incidence, hold well below the gap and above the vibrations, and the polarisability is by Clausius and Mossotti's relation. A single permittivity is a mean over directions, and the single index and the reflectance follow from the mean electronic permittivity. The principal indices are listed lowest first, and the birefringence is their spread.", "Tensors have x along a and y in the plane of a and b, and a Born tensor is that of the atom at its site's listed position, with a row for each direction of the field. An element's sites are numbered in the structure's order.", "The structure's stability wasn't tested in HSE06.", "The remaining notes are on the crystal's structure and ground state.", "The gap of a halide in r²SCAN is typically 25 to 35% too narrow, by our tests."], "structure": {"cell": {"a": 6.61, "b": 10.093, "c": 4.097, "beta": 98.14}, "sites": [["Ba", "2a", 0, 0, 0], ["Sc", "4h", 0, 0.3265, 0.5], ["F", "4g", 0, 0.2697, 0], ["F", "4i", 0.4043, 0, 0.2348], ["F", "8j", 0.1893, 0.1429, 0.5566]], "relaxed_in": "r²SCAN", "starting_structure": "a calculated one from the Alexandria database"}, "values": {"electronic_permittivity": 2.55, "refractive_index": 1.6, "principal_refractive_indices": [1.583, 1.596, 1.611], "birefringence": 0.028, "reflectance_below_the_gap": 0.053, "electronic_polarisability_Å3_per_formula_unit": 11.0, "electronic_permittivity_tensor": [[2.54, 0, -0.01], [0, 2.59, 0], [-0.01, 0, 2.51]], "born_charges_e": [{"site": "Ba", "mean": 2.74, "tensor": [[2.64, 0, 0.04], [0, 2.8, 0], [0.1, 0, 2.77]]}, {"site": "Sc", "mean": 3.74, "tensor": [[3.82, 0, -0.07], [0, 3.84, 0], [-0.12, 0, 3.58]]}, {"site": "F1", "mean": -1.29, "tensor": [[-0.77, 0, 0.16], [0, -1.11, 0], [0.2, 0, -2.0]]}, {"site": "F2", "mean": -1.24, "tensor": [[-1.05, 0, -0.27], [0, -1.67, 0], [-0.25, 0, -1.0]]}, {"site": "F3", "mean": -1.29, "tensor": [[-1.66, 0.03, 0.08], [0.09, -1.23, 0.04], [0.06, 0.05, -0.98]]}]}, "ground_state": {"method": "r²SCAN", "program": "dft", "energy_above_hull_meV_per_atom": 16, "magnetic_order": "none"}, "run_times": {"this_property": ["HSE06 single point (11 atoms, 24 k-points): 8 s on 16 vCPUs (AMD EPYC).", "HSE06 DFPT permittivity and Born charges with their ground state (11 atoms, 24 k-points, further k-points of its own for the field's response): 26 s on 16 vCPUs (AMD EPYC).", "Together these used 9.1 vCPU-minutes."]}}